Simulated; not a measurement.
{"formula": "Ta5NbW6", "space_group": "Immm", "property": "orbital make-up of the electronic states", "method": {"name": "r²SCAN, with Löwdin's projections of the states", "program": "our DFT code", "known_error": "In our tests on 61 crystals, our DFT code and VASP agreed within 0.05 eV on a centre and 1 point on a share nine times in ten, but another choice of orbitals often changes a share by 10 to 60% of itself, and typically moves a centre by 0.1 eV, or by 0.3 for an early metal's d and 0.7 for a metal's p."}, "notes": ["Our DFT code projects the states on free atoms' orbitals, made orthogonal by Löwdin's method, and our own script averages over energy, so counts and shares are approximate.", "A shell's centre is the mean energy of the middle 80% of its filled states, over all its element's atoms, and its marks are the means around their 10% and 90% points. Its count includes its share of the bonds, so a formally empty shell has one too.", "Energies are from the Fermi level, and states are counted down to −17 eV. A shell may have gaps between its marks, so its centre is a mean and needn't be a level. Weight in a distant band can pull a mark far out, and the centre too.", "Densities of states are of both spins, and are converged to about 5%, except beside narrow peaks and in dips. Those at the Fermi level are averaged over about 0.1 eV, so beside a steep edge they take in its tail.", "The rest of the states lies in shells that aren't named, such as most elements' outer s, or in no orbital, as between the atoms. Most metals' empty p shells aren't projected on, so their neighbours' counts and shares take in part of that weight.", "These states are calculated without spin–orbit coupling, which would split Ta 5d and W 5d."], "structure": {"cell": {"a": 4.561, "b": 6.457, "c": 13.681}, "sites": [["Ta", "2a", 0, 0, 0], ["Ta", "4i", 0, 0, 0.3326], ["Ta", "4j", 0.5, 0, 0.1665], ["Nb", "2d", 0.5, 0, 0.5], ["W", "4h", 0, 0.2495, 0.5], ["W", "8l", 0, 0.2503, 0.1665]], "relaxed_in": "r²SCAN", "starting_structure": "a calculated one from the Alexandria database"}, "values": {"filled_shells": {"Ta 5d": {"electrons_per_atom": 4.0, "centre_eV": -2.13, "lower_mark_eV": -4.3, "upper_mark_eV": -0.5}, "Nb 4d": {"electrons_per_atom": 4.3, "centre_eV": -2.13, "lower_mark_eV": -4.3, "upper_mark_eV": -0.5}, "W 5d": {"electrons_per_atom": 5.0, "centre_eV": -2.01, "lower_mark_eV": -4.1, "upper_mark_eV": -0.5}}, "states_at_the_fermi_level_per_eV_per_atom": 0.75, "mean_states_per_eV_per_atom_in_ranges_from_the_fermi_level": {"−1.5 to 0 eV": 1.28, "−0.3 to 0 eV": 0.92, "0 to 0.3 eV": 0.53, "0 to 1.5 eV": 0.39}, "shares_at_the_fermi_level_percent": {"W 5d": 51, "Ta 5d": 29, "Nb 4d": 5, "the rest": 15}, "states_at_the_fermi_level_per_eV_per_atom_of_its_element": {"Ta 5d": 0.52, "Nb 4d": 0.49, "W 5d": 0.76}}, "ground_state": {"method": "r²SCAN", "program": "our DFT code", "energy_above_hull_meV_per_atom": 15, "magnetic_order": "none"}, "notes_on_the_results": {"notes": ["Within 1.5 eV of the Fermi level the density of states, per eV and atom and averaged over about 0.1 eV, is highest (1.73) at −0.75 eV. It stays above half of that from −2.33 to −0.08 eV, which reaches beyond those 1.5 eV. Within 1.5 eV of the Fermi level it is lowest (0.26) at +1.45 eV."]}, "run_times": {"this_property": ["Our DFT code, r²SCAN single point with density of states (12 atoms, 8×8×8 k-mesh, 15×15×15 k-mesh for the density of states): 65 s on 16 vCPUs (AMD EPYC)."]}}